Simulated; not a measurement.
{"film": "amorphous In–Ga oxide (In:Ga = 1:2)", "defect": "one added H", "method": "Plane-wave PAW DFT in VASP 6.6.1, with the potentials In_d, Ga_d_GW, Zn, O and H, at 450 eV, in a periodic amorphous cell of about 72 metal atoms, made self-consistent at the one k-point (¼, ¼, ¼). Each run begins with a rough one in PBEsol, which in a charged cell gives a BRMIX warning, as it starts from neutral atoms. Every run is a single point at a structure that r²SCAN relaxed in our DFT code, in a cell that a learned potential had quenched. A defect's structure is a minimum from a search about one site. It needn't be the lowest there, nor its charge the stable one. The cell has one defect for about 100 O, and a uniform background cancels any charge. Its O are matched to the perfect film's by the least movement, which also names any vacant site, and a distance from the defect is from the nearest of that site and its H. r²SCAN and LAK are meta-GGAs, and HSE06 is a screened hybrid. A quadrupole coupling, as NMR sees it, is C_Q = eQV_zz/h, where V_zz is the largest principal value in size of the electric field gradient at the nucleus, with the atoms at rest and no spin. η is that tensor's asymmetry, from 0 to 1, and near 1 the sign of C_Q means little. Q is 2.85783 for ²H, −25.58 for ¹⁷O, 772 for ¹¹⁵In, 107 for ⁷¹Ga and 122 for ⁶⁷Zn, in mb (Pyykkö, Mol. Phys. 116, 1328, 2018), the last good to 8%. The cores are frozen, so their polarisation is left out. The atoms described are any H, any hydroxyl's O, the nearest metal to any H on metal and, where electrons are trapped, the nearby metal or pair of metals whose spheres gain most s electrons in r²SCAN. Beside an H, those must also match the metals that hold the electrons in our DFT code. If that leaves no O or no metal, the most changed one is added, which is that within 4 Å whose 1s level the defect moves most, up or down. In, Ga and Zn count as bonded to O within 2.65, 2.35 and 2.5 Å, and to H within 2.45, 2.2 and 2.25, and H to O within 1.3.", "film's_making": "The film is modelled by 8 cubic, periodic and stoichiometric cells of 180 atoms, with no surface and no hydrogen of their own. A learned potential cooled each from a melt, at 10 K/ps from 1,900 to 700 K, at no pressure. r²SCAN relaxed the cells to zero pressure, though a cube keeps a shear stress of about 1 GPa, and aged them: it put a vacancy (neutral, and +2) or a proton at each O, or a hydride beside each metal atom, relaxed, undid that and relaxed again, and kept any form that was over 0.04 eV lower with no O–O or metal–metal bond. A wider search can still find lower ones. A sputtered or ALD film isn't made so, and its structure may differ.", "known_errors": "Against PySCF's r²SCAN with all electrons in 11 small molecules, the gradients at In, Ga and Zn were on average 10 to 12% too small with the usual potentials, and 2 to 4% with semicore ones, which free the next s and p shells. With either they were about 4% too small at O, and 3% too large at H. In four cells of amorphous InGaZnO₄, semicore potentials raised In's by 10%, Ga's by 9% and Zn's by 4%. No value here is corrected for that. In five defects' cells with the usual potentials, a cutoff of 600 eV or four k-points moved an element's in r²SCAN by under 1% on average. No larger cell was tried, and no second code has repeated a film.", "lab_check": "Against seven measured couplings of Zn, Ga and O in crystalline oxides and hydroxides, r²SCAN's median miss was 20%, which misses our bar of 15%, LAK's 20% and HSE06's 18%. r²SCAN's were 20 to 26% too small at three Ga, 43% at the one Zn, and up to 17% too large at three O. With semicore potentials, which we tried afterwards, its median miss was 18%. We found none at In or H, or in a film.", "series": "Quadrupole couplings: added H atoms in amorphous In–Ga oxide (In:Ga = 1:2)", "cell": {"name": "cell 4, site 120", "atoms_with_no_defect": "In24 Ga48 O108", "side_Å": 13.1, "film's_density_g/cm³": 5.82}, "charge": "−1", "hydrogen_is": "H on metal", "atoms_within_4_Å_of_the_defect_or_described_below,_by_their_numbers_in_this_cell,_xyz_in_Å": "H 180: 0.00 0.00 0.00; Ga 30: 0.94 -0.64 1.03; Ga 47: -1.10 -1.07 -2.03; O 99: -0.76 -2.35 -0.69; O 92: -1.76 1.26 1.42; O 144: 2.58 0.18 0.57; O 88: -2.42 -0.05 -1.08; O 161: -0.12 0.48 -2.63; O 152: -0.08 -0.50 2.68; Ga 51: -1.90 -0.40 2.30; O 109: 1.44 -2.41 1.27; Ga 41: -2.66 1.65 -0.27; O 177: 2.18 -0.75 -2.19; Ga 46: -0.56 2.23 -2.39; Ga 70: 1.91 1.08 -2.51; O 155: 1.16 2.64 -1.68; Ga 37: -0.59 2.47 2.19; O 73: -1.56 2.97 -1.03; O 85: -3.02 -1.38 1.18; O 125: 1.11 2.94 1.65; Ga 64: -2.20 -2.80 0.34; O 81: 0.15 -2.27 -2.93; Ga 44: 3.61 -0.44 -0.99", "about_this_form": ["This form came from a search for H on metal, which usually isn't the lowest at this charge: in r²SCAN a hydroxyl beside a metal–metal bond is often lower."], "nuclei": [{"nucleus": "²H of atom 180", "is": "an H on metal", "neighbours_(and_how_many_O_each_metal_has)": "Ga at 1.54 Å (3 O); nearest O at 2.56 and 2.58 Å", "C_Q_MHz": {"r²SCAN": 0.082, "LAK": 0.086, "HSE06": 0.083}, "η": {"r²SCAN": 0.04, "LAK": 0.03, "HSE06": 0.04}}, {"nucleus": "¹⁷O of atom 99", "is": "the most changed O within 4 Å", "neighbours_(and_how_many_O_each_metal_has)": "Ga at 1.82 Å (4 O), Ga at 1.89 Å (5 O), Ga at 1.99 Å (5 O)", "from_the_defect_Å": 2.56, "in_the_perfect_film": "Ga at 1.89 Å (4 O), Ga at 1.91 Å (4 O), Ga at 1.93 Å (5 O)", "moved_from_there_Å": 0.88, "in_the_perfect_film_in_r²SCAN": {"C_Q_MHz": 6.17, "η": 0.59}, "C_Q_MHz": {"r²SCAN": 4.32, "LAK": 4.07, "HSE06": 4.49}, "η": {"r²SCAN": 0.31, "LAK": 0.32, "HSE06": 0.3}}, {"nucleus": "⁷¹Ga of atom 30", "is": "the nearest metal to an H on metal", "neighbours": "O at 1.86, 1.88 and 1.94 Å; H at 1.54 Å; nearest metal Ga at 3.12 Å", "from_the_defect_Å": 1.54, "in_the_perfect_film": "O at 1.81, 1.85, 1.89 and 1.91 Å; nearest metal Ga at 3.05 Å", "moved_from_there_Å": 0.39, "in_the_perfect_film_in_r²SCAN": {"C_Q_MHz": -18.0, "η": 0.59}, "C_Q_MHz": {"r²SCAN": -32.3, "LAK": -32.3, "HSE06": -33.1}, "η": {"r²SCAN": 0.82, "LAK": 0.82, "HSE06": 0.82}}], "other_atoms_within_4_Å": {"columns": "the atom (and its neighbours), its distance from the defect in Å, C_Q in MHz in the perfect film in r²SCAN, the same here in r²SCAN, LAK and HSE06, and η here in r²SCAN", "rows": ["Ga 47 (5 O) 2.55 -13.6 20.3 20.5 20.8 0.27", "O 92 (Ga3) 2.58 5.34 5.74 5.47 5.86 0.12", "O 144 (InGa2, was InGa) 2.64 -5.85 5.49 5.13 5.72 0.23", "O 88 (Ga3) 2.65 6.55 6.55 6.28 6.70 0.26", "O 161 (Ga3) 2.67 5.27 5.45 5.14 5.61 0.66", "O 152 (Ga3) 2.72 5.69 5.69 5.39 5.86 0.22", "Ga 51 (4 O) 3.01 22.8 20.4 20.4 21.2 0.91", "O 109 (InGa2) 3.08 5.23 5.59 5.26 5.81 0.15", "Ga 41 (5 O) 3.14 -11.4 -13.4 -13.5 -13.9 0.55", "O 177 (Ga3) 3.18 5.12 5.61 5.32 5.78 0.53", "Ga 46 (4 O) 3.32 17.3 20.8 20.8 21.5 0.65", "Ga 70 (5 O) 3.33 18.8 -19.5 -19.6 -20.3 0.82", "O 155 (InGa2) 3.34 5.33 5.42 5.10 5.62 0.73", "Ga 37 (4 O) 3.36 11.9 -12.1 -12.0 -12.5 0.92", "O 73 (Ga3) 3.51 5.73 5.60 5.26 5.77 0.23", "O 85 (InGa2) 3.52 6.01 6.38 6.13 6.50 0.27", "O 125 (InGa2) 3.55 5.70 5.68 5.28 5.91 0.49", "Ga 64 (4 O) 3.57 -8.1 -15.8 -15.6 -16.2 0.17", "O 81 (InGa3) 3.71 3.14 1.34 1.30 1.29 0.70", "Ga 44 (4 O) 3.77 -20.0 -27.5 -27.8 -28.5 0.43"]}, "run_times": ["r²SCAN ground state, with core levels and field gradients, in VASP, 2 runs (180 to 181 atoms): 738 to 755 s each on 16 vCPUs (AMD EPYC).", "LAK ground state, with core levels and field gradients, in VASP (181 atoms): 900 s on 16 vCPUs (AMD EPYC).", "HSE06 ground state, with core levels and field gradients, in VASP (181 atoms): 3,067 s on 16 vCPUs (Intel Xeon)."]}